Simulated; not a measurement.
{"series": "Permittivity and gap: anatase TiO₂ with n times 3 Ga for Ti and 1 interstitial Ga, in the lowest arrangement found, stress-free", "what_changes": "the share", "about": "These values are gathered from the members' own records, and the series may have further members that aren't given here. A pair of members is compared in the methods that have both. The methods disagree on it if two put it in opposite orders, each by more than any stated margin, and it's otherwise too close to tell if one is within that margin. Signs are counted likewise. A percentage is null where the mean size is within the margin. Agreement between methods doesn't show that they're right.", "quantities": [{"quantity": "1000 over the mean static permittivity", "methods_and_checks": [{"for": ["n = 0"], "about": "DFT in VASP at 0 K, in small ordered cells, from structures that the learned potential PET-MAD proposed. Each functional has its own relaxations. A ferroelectric cell's permittivity is that of one frozen domain. So a dopant or strain that makes it more polar can lower it here, and yet raise it at room temperature, by bringing the Curie point nearer. No such permittivity has a check against measurements. Of the checks against measurements that bear on such cells, r²SCAN+rVV10 passed 1 and missed 2, as the members' records say."}, {"for": ["n = 1 in 16 formula units, Ti₁₃Ga₄O₃₂", "n = 1 in 12 formula units, Ti₉Ga₄O₂₄"], "about": "DFT in VASP at 0 K, in small ordered cells, from structures that the learned potential PET-MAD proposed. Each functional has its own relaxations. A ferroelectric cell's permittivity is that of one frozen domain. So a dopant or strain that makes it more polar can lower it here, and yet raise it at room temperature, by bringing the Curie point nearer. No such permittivity has a check against measurements. Of the checks against measurements that bear on such cells, r²SCAN+rVV10 passed 1 and missed 3, as the members' records say. It missed the check of changes with doping and alloying. A doped cell is one arrangement in one shape of cell, either of which can decide the sign of a change."}], "members": [{"member": "n = 0", "r²SCAN+rVV10": 21.0, "PBEsol": 19.3, "LDA": 22.4}, {"member": "n = 1 in 16 formula units, Ti₁₃Ga₄O₃₂", "note": "By formal charges, its ions' shifts give a polarisation in µC/cm² of 7.3 in r²SCAN+rVV10, 7.6 in PBEsol and 7.2 in the LDA. Its own record lists a doubt.", "r²SCAN+rVV10": 22.3, "PBEsol": 21.5, "LDA": 24.0}, {"member": "n = 1 in 12 formula units, Ti₉Ga₄O₂₄", "note": "As the cell repeats, its added Ga atoms form endless rows of sites under 4 Å apart. By formal charges, its ions' shifts give a polarisation in µC/cm² of 9 in r²SCAN+rVV10, 10 in PBEsol and 9.2 in the LDA.", "r²SCAN+rVV10": 27.0, "PBEsol": 24.6, "LDA": 29.9}], "agreement": {"margin": 0.4, "all methods": {"on_each_member's_sign": {"agree": 3, "disagree": 0}, "on_each_pair's_order": {"agree": 3, "disagree": 0}}, "PBEsol against r²SCAN+rVV10": {"on_each_member's_sign": {"agree": 3, "disagree": 0}, "on_each_pair's_order": {"agree": 3, "disagree": 0}, "mean_difference": -1.63, "mean_absolute_difference_as_percent_of_the_mean_size": 7.0, "mean_absolute_difference_in_changes_between_members_as_percent_of_their_mean_size": 26.7}, "LDA against r²SCAN+rVV10": {"on_each_member's_sign": {"agree": 3, "disagree": 0}, "on_each_pair's_order": {"agree": 3, "disagree": 0}, "mean_difference": 2.0, "mean_absolute_difference_as_percent_of_the_mean_size": 8.5, "mean_absolute_difference_in_changes_between_members_as_percent_of_their_mean_size": 25.0}}}, {"quantity": "the permittivity between fields of ±1 MV/cm along the most polarisable axis", "methods_and_checks": [{"for": ["n = 0"], "about": "DFT in VASP at 0 K, in small ordered cells, from structures that the learned potential PET-MAD proposed. Each functional has its own relaxations. Of the checks against measurements that bear on such cells, r²SCAN+rVV10 passed none and missed 1, as the members' records say."}, {"for": ["n = 1 in 16 formula units, Ti₁₃Ga₄O₃₂", "n = 1 in 12 formula units, Ti₉Ga₄O₂₄"], "about": "DFT in VASP at 0 K, in small ordered cells, from structures that the learned potential PET-MAD proposed. Each functional has its own relaxations. Of the checks against measurements that bear on such cells, r²SCAN+rVV10 passed none and missed 1, as the members' records say. A doped cell is one arrangement in one shape of cell, either of which can decide the sign of a change."}], "members": [{"member": "n = 0", "r²SCAN+rVV10": 57.3, "PBEsol": 62.6, "LDA": 53.1}, {"member": "n = 1 in 16 formula units, Ti₁₃Ga₄O₃₂", "note": "Its own record lists a doubt.", "r²SCAN+rVV10": 72.3, "PBEsol": 70.4, "LDA": 59.2}, {"member": "n = 1 in 12 formula units, Ti₉Ga₄O₂₄", "note": "As the cell repeats, its added Ga atoms form endless rows of sites under 4 Å apart.", "r²SCAN+rVV10": 46.5, "PBEsol": 52.5, "LDA": 40.7}], "agreement": {"margin": 1.8, "all methods": {"on_each_member's_sign": {"agree": 3, "disagree": 0}, "on_each_pair's_order": {"agree": 3, "disagree": 0}}, "PBEsol against r²SCAN+rVV10": {"on_each_member's_sign": {"agree": 3, "disagree": 0}, "on_each_pair's_order": {"agree": 3, "disagree": 0}, "mean_difference": 3.13, "mean_absolute_difference_as_percent_of_the_mean_size": 7.5, "mean_absolute_difference_in_changes_between_members_as_percent_of_their_mean_size": 30.6}, "LDA against r²SCAN+rVV10": {"on_each_member's_sign": {"agree": 3, "disagree": 0}, "on_each_pair's_order": {"agree": 3, "disagree": 0}, "mean_difference": -7.7, "mean_absolute_difference_as_percent_of_the_mean_size": 13.1, "mean_absolute_difference_in_changes_between_members_as_percent_of_their_mean_size": 34.5}}}, {"quantity": "the gap, in eV", "methods_and_checks": [{"for": ["n = 0"], "about": "DFT in VASP at 0 K, in small ordered cells, from structures that the learned potential PET-MAD proposed. Each functional has its own relaxations, but for the hybrids and any G₀W₀, which are on the r²SCAN+rVV10 structures. Of the checks against measurements that bear on such cells, HSE06 passed 1 and missed none, as the members' records say."}, {"for": ["n = 1 in 16 formula units, Ti₁₃Ga₄O₃₂", "n = 1 in 12 formula units, Ti₉Ga₄O₂₄"], "about": "DFT in VASP at 0 K, in small ordered cells, from structures that the learned potential PET-MAD proposed. Each functional has its own relaxations, but for the hybrids and any G₀W₀, which are on the r²SCAN+rVV10 structures. Of the checks against measurements that bear on such cells, HSE06 passed 1 and missed none, as the members' records say. A doped cell is one arrangement in one shape of cell, either of which can decide the sign of a change."}], "members": [{"member": "n = 0", "r²SCAN+rVV10": 2.55, "PBEsol": 2.14, "LDA": 2.11, "HSE06": 3.69, "dielectric-dependent hybrid": 3.5, "G₀W₀": 3.91}, {"member": "n = 1 in 16 formula units, Ti₁₃Ga₄O₃₂", "note": "Its own record lists a doubt.", "r²SCAN+rVV10": 2.33, "PBEsol": 1.96, "LDA": 1.92, "HSE06": 3.49, "dielectric-dependent hybrid": 3.46}, {"member": "n = 1 in 12 formula units, Ti₉Ga₄O₂₄", "note": "As the cell repeats, its added Ga atoms form endless rows of sites under 4 Å apart.", "r²SCAN+rVV10": 2.79, "PBEsol": 2.41, "LDA": 2.4, "HSE06": 3.98, "dielectric-dependent hybrid": 4.0}], "agreement": {"margin": 0.02, "all methods": {"on_each_member's_sign": {"agree": 3, "disagree": 0}, "on_each_pair's_order": {"agree": 3, "disagree": 0}}, "PBEsol against r²SCAN+rVV10": {"on_each_member's_sign": {"agree": 3, "disagree": 0}, "on_each_pair's_order": {"agree": 3, "disagree": 0}, "mean_difference": -0.387, "mean_absolute_difference_as_percent_of_the_mean_size": 15.1, "mean_absolute_difference_in_changes_between_members_as_percent_of_their_mean_size": 8.7}, "LDA against r²SCAN+rVV10": {"on_each_member's_sign": {"agree": 3, "disagree": 0}, "on_each_pair's_order": {"agree": 3, "disagree": 0}, "mean_difference": -0.413, "mean_absolute_difference_as_percent_of_the_mean_size": 16.2, "mean_absolute_difference_in_changes_between_members_as_percent_of_their_mean_size": 10.9}, "HSE06 against r²SCAN+rVV10": {"on_each_member's_sign": {"agree": 3, "disagree": 0}, "on_each_pair's_order": {"agree": 3, "disagree": 0}, "mean_difference": 1.16, "mean_absolute_difference_as_percent_of_the_mean_size": 45.5, "mean_absolute_difference_in_changes_between_members_as_percent_of_their_mean_size": 10.9}, "dielectric-dependent hybrid against r²SCAN+rVV10": {"on_each_member's_sign": {"agree": 3, "disagree": 0}, "on_each_pair's_order": {"agree": 3, "disagree": 0}, "mean_difference": 1.1, "mean_absolute_difference_as_percent_of_the_mean_size": 42.9, "mean_absolute_difference_in_changes_between_members_as_percent_of_their_mean_size": 56.5}}}]}